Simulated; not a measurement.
{"formula": "Hf4CuSi3", "space_group": "Pmm2", "property": "plasma frequency and Fermi velocity", "method": {"name": "r²SCAN", "program": "The DFT code and BoltzTraP2 26.3.1", "known_error": "In our tests on 28 metals, its plasma frequencies missed the measured ones by 13% in the median and were mostly too high, most of all in the magnets Fe and FeSn, at 1.7 and 2.6 times the measured."}, "notes": ["BoltzTraP2 interpolated the bands from 680 irreducible k-points. The sums over the Fermi surface are at 300 K, without spin–orbit coupling. The plasma frequency is Drude's, unscreened. All electrons are taken to have one mean free path λ, which isn't calculated. Correlations that make electrons heavier are left out."], "values": {"plasma_frequency_eV": 3.71, "rms_fermi_velocity_1e5_m_per_s": 4.36, "resistivity_times_mean_free_path_1e-16_ohm_m2": 16.2, "lowest_plasma_frequency_eV": 2.6, "highest_plasma_frequency_eV": 4.5, "resistivity_times_mean_free_path_along_best_axis_1e-16_ohm_m2": 11.2, "resistivity_times_mean_free_path_along_worst_axis_1e-16_ohm_m2": 30.8}, "structure": {"cell": {"a": 3.693, "b": 3.713, "c": 9.929}, "sites": [["Hf", "1a", 0, 0, 0], ["Hf", "1b", 0, 0.5, 0.294], ["Hf", "1c", 0.5, 0, 0.4966], ["Hf", "1d", 0.5, 0.5, 0.7949], ["Cu", "1a", 0, 0, 0.7188], ["Si", "1b", 0, 0.5, 0.5738], ["Si", "1c", 0.5, 0, 0.2257], ["Si", "1d", 0.5, 0.5, 0.0665]], "relaxed_in": "r²SCAN", "starting_structure": "a calculated one from the Materials Project"}, "ground_state": {"method": "r²SCAN", "program": "dft", "energy_above_hull_meV_per_atom": 45, "magnetic_order": "none"}, "notes_on_the_results": {"notes": ["The plasma frequency is 4.50 eV along b, 3.79 along a and 2.60 along c, with a root mean square of 3.71. On their own k-mesh, these sums have 0.47 states per eV and atom at the Fermi level.", "The resistivity times λ is 11.2 × 10⁻¹⁶ Ω m² along b, 15.7 along a and 30.8 along c, with a harmonic mean of 16.2."]}, "run_times": {"this_property": ["r²SCAN single point with band energies (8 atoms, 336 k-points, bands at 112 k-points): 32 s on 4 vCPUs (AMD EPYC).", "r²SCAN single point with band energies, 4 runs (8 atoms, 336 k-points): from 16 s (bands at 270 k-points) to 23 s (bands at 320 k-points) on 16 vCPUs (AMD EPYC), summing to 83 s.", "BoltzTraP2, band interpolation and Boltzmann transport, 3 runs (8 atoms): from 2 s (6 bands, 112 irreducible k-points) to 4 s (6 bands, 680 irreducible k-points) on 4 vCPUs (AMD EPYC), summing to 8 s.", "Together these used 25 vCPU-minutes."]}}